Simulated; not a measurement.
{"material": "TiRu on β-Ga₂O₃(010)", "family": "contacts to zinc oxide and gallium oxide", "design": {"semiconductor": "beta-Ga2O3", "face": "(010)", "contact": "TiRu"}, "name": "TiRu on β-Ga₂O₃(010)", "semiconductor": "beta-Ga2O3", "semiconductor_face": "(010)", "contact": "TiRu", "contact_structure": "relaxed from COD 1537946", "contact_space_group": "Pm-3m", "spin": "none, so any magnetic order is left out", "terminating_element": null, "segregated_element": null, "method": "Periodic cells of alternating semiconductor and contact, each with two interfaces and its own orientation of the contact, which takes the strain. The learned potential PET-MAD chose each cell's endings and arrangement. The DFT code then relaxed all but the semiconductor's middle in r²SCAN (PAW, 480 eV). A barrier joins r²SCAN's Fermi level to the bulk's HSE06 band edges through the electrostatic potential in that middle. It and the interface energy are means of the cell's two interfaces. The interface energy is against the bulk semiconductor and the strained contact, whose strain energy is the learned potential's, at the chemical potentials given, which are in the middle of any range that is left free, and against the pure element for any added atoms. That with no reservoir has each cell at the potentials that favour it least, of those that the two crystals allow. A relaxation has settled once its forces are under 0.12 eV/Å and the next step promises under 0.03 eV, or once they are under 0.35 eV/Å and two steps have gained under 0.03 eV.", "check_against_measurements": {"summary": "This method failed its comparison with measurements on such contacts. Against published electron barriers of 28 contacts on ZnO and β-Ga₂O₃, it was 0.57 eV off (root mean square), and 0.28 eV too low on average. The difference between two contacts was 0.75 eV off, which is worse than the 0.25 eV of predicting none, as it makes barriers vary with the metal far more than measured ones do. Compounds and interface energies are unchecked. That comparison came before the search was made to favour stoichiometric faces, and a rerun of most of its cases was still worse than predicting none. The calculated gaps of ZnO and β-Ga₂O₃ are only 2.50 and 4.19 eV, against a measured 3.35 (as quoted in Allen's thesis, University of Canterbury, 2008) and 4.88 (as quoted by Mock et al., Physical Review B 96, 245205, 2017), so hole barriers are probably too low. So these values are this method's, and aren't known to be a real contact's.", "properties": {}}, "notes": ["every interface is clean and at 0 K; the search lets the outer 3 to 4 Å of each crystal mix, which for a reactive metal can take up most or all of the contact, as that may be only 11 Å thick", "the search is short and can miss the lowest arrangement, and the barriers have no image lowering or band bending", "the k-mesh is shifted to leave out the zone's centre, so states at a band's very edge aren't sampled; a negative barrier means that the Fermi level lies in the band, and its size is rough", "in choosing the cells, any more or less O than a stoichiometric face has was priced at whichever end of the semiconductor's range of chemical potentials favours it least"], "caution": "Some of these results are doubtful; see the notes after them.", "electron_barrier_eV": 0.07, "hole_barrier_eV": 4.12, "hse06_band_gap_eV": 4.19, "interface_energy_J_per_m2": -0.92, "interface_energy_with_no_reservoir_J_per_m2": 1.37, "values_are": "means over the cells", "cells_without_a_result": 0, "barrier_standard_error_eV": 0.27, "barrier_standard_error_is": "from the 0.27 eV by which such a contact's cells usually scatter", "chemical_potentials_against_the_elements_eV": {"Ga": -2.61, "O": -1.74, "Ti": -0.85, "Ru": -0.85}, "cells": [{"contact_face": "(100)", "contact_strains_percent": [-2.9, -5.3], "area_angstrom2": 69.1, "formula": "Ga59O96Ru32Ti40", "electron_barrier_eV": 0.07, "hole_barrier_eV": 4.12, "interface_energy_J_per_m2": -0.92, "rough_electron_barriers_at_the_semiconductors_upper_and_lower_faces_from_the_field_in_its_middle_eV": [-0.07, 0.2], "k_mesh": [6, 2, 1], "largest_force_eV_per_angstrom": 0.115, "relaxation_settled": true, "thickest_mixed_layer_angstrom": 0.8, "contact_atoms": 72, "contact_atoms_over_3.6_angstrom_from_the_semiconductors": 40, "structure_from_the_learned_potential": {"lattice_angstrom": [[5.808, 0.0, 0.0], [2.884, 11.902, 0.0], [1.547, -0.909, 38.055]], "species": ["Ti", "Ti", "Ti", "Ti", "Ti", "Ti", "Ti", "Ti", "Ru", "Ru", "Ru", "Ru", "Ru", "Ru", "Ru", "Ru", "Ti", "Ti", "Ti", "Ti", "Ti", "Ti", "Ti", "O", "O", "O", "O", "Ti", "O", "O", "Ga", "Ga", "Ga", "O", "Ga", "Ga", "O", "O", "O", "O", "Ga", "O", "Ga", "O", "O", "O", "O", "O", "Ga", "O", "Ga", "Ga", "Ga", "Ga", "Ga", "Ga", "Ga", "O", "O", "O", "O", "O", "O", "Ga", "Ga", "Ga", "Ga", "O", "O", "O", "O", "O", "O", "Ga", "Ga", "Ga", "Ga", "O", "O", "O", "O", "O", "O", "Ga", "Ga", "Ga", "Ga", "O", "O", "O", "O", "O", "O", "Ga", "Ga", "Ga", "Ga", "O", "O", "O", "O", "O", "O", "Ga", "Ga", "Ga", "Ga", "O", "O", "O", "O", "O", "O", "Ga", "Ga", "Ga", "Ga", "O", "O", "O", "O", "O", "O", "Ga", "Ga", "Ga", "Ga", "O", "O", "O", "O", "O", "O", "Ga", "Ga", "Ga", "Ga", "O", "O", "O", "O", "O", "O", "Ga", "Ga", "Ga", "Ga", "O", "O", "O", "O", "O", "O", "O", "O", "O", "Ga", "O", "O", "Ga", "Ga", "Ga", "O", "Ga", "Ga", "Ga", "Ga", "O", "O", "O", "O", "O", "O", "O", "O", "O", "O", "O", "Ti", "Ti", "O", "Ti", "Ti", "Ti", "Ti", "Ti", "Ti", "Ru", "Ru", "Ru", "Ru", "Ru", "Ru", "Ru", "Ru", "Ti", "Ti", "Ti", "Ti", "Ti", "Ti", "Ti", "Ti", "Ru", "Ru", "Ru", "Ru", "Ru", "Ru", "Ru", "Ru", "Ti", "Ti", "Ti", "Ti", "Ti", "Ti", "Ti", "Ti", "Ru", "Ru", "Ru", "Ru", "Ru", "Ru", "Ru", "Ru"], "cartesian_positions_angstrom": [[2.887, 9.854, -15.675], [5.804, 9.858, -15.665], [2.871, 6.856, -15.592], [5.811, 6.854, -15.568], [2.909, 0.938, -15.529], [5.781, 0.929, -15.514], [2.88, 3.878, -15.427], [5.802, 3.875, -15.416], [4.341, 8.366, -14.236], [7.25, 8.352, -14.206], [4.346, 11.334, -14.173], [7.253, 11.29, -14.04], [4.349, 5.405, -13.875], [1.427, 5.382, -13.847], [4.34, 2.388, -13.832], [1.437, 2.353, -13.663], [2.873, 7.242, -12.49], [5.811, 7.344, -12.355], [2.913, 0.578, -12.357], [5.745, 0.55, -12.337], [2.892, 3.992, -12.264], [4.225, 9.85, -12.257], [5.717, 3.98, -12.206], [5.885, 9.209, -11.608], [2.835, 8.895, -11.374], [4.368, 11.597, -10.956], [4.323, 0.207, -10.822], [7.328, 10.102, -10.832], [4.229, 4.121, -10.684], [1.566, 4.072, -10.632], [1.328, 2.139, -10.624], [4.372, 6.08, -10.576], [7.212, 6.061, -10.511], [2.783, 2.059, -9.238], [4.328, 10.898, -9.2], [4.375, 1.075, -9.17], [5.935, 9.949, -9.13], [2.646, 10.174, -9.154], [5.996, 1.926, -9.118], [2.896, 5.907, -9.13], [5.708, 7.935, -9.07], [5.827, 5.832, -9.091], [3.06, 3.966, -9.028], [7.13, 8.048, -7.684], [4.395, 11.87, -7.633], [4.28, 0.119, -7.616], [4.482, 7.953, -7.614], [1.619, 3.833, -7.616], [2.889, 7.054, -7.624], [4.231, 3.891, -7.555], [5.828, 4.788, -7.588], [7.308, 10.091, -7.586], [1.353, 1.864, -7.53], [4.34, 10.828, -6.08], [4.338, 1.097, -6.052], [2.978, 4.068, -6.03], [5.709, 7.83, -6.044], [2.724, 9.96, -6.11], [5.944, 1.98, -6.072], [5.925, 9.835, -6.115], [2.747, 2.058, -6.084], [2.854, 6.008, -6.116], [5.854, 5.892, -6.109], [5.802, 4.873, -4.557], [2.89, 7.029, -4.557], [7.328, 10.013, -4.557], [1.364, 1.888, -4.557], [4.192, 3.996, -4.557], [4.5, 7.906, -4.557], [1.58, 3.888, -4.557], [7.111, 8.013, -4.557], [4.309, 0.045, -4.557], [4.382, 11.857, -4.557], [4.339, 10.824, -3.038], [4.352, 1.078, -3.038], [2.982, 4.062, -3.038], [5.709, 7.839, -3.038], [2.729, 9.947, -3.038], [5.962, 1.955, -3.038], [5.926, 9.839, -3.038], [2.766, 2.062, -3.038], [2.847, 5.996, -3.038], [5.844, 5.906, -3.038], [5.802, 4.873, -1.519], [2.89, 7.029, -1.519], [7.328, 10.013, -1.519], [1.364, 1.888, -1.519], [4.192, 3.996, -1.519], [4.5, 7.906, -1.519], [1.58, 3.888, -1.519], [7.111, 8.013, -1.519], [4.309, 0.045, -1.519], [4.382, 11.857, -1.519], [4.339, 10.824, 0.0], [4.352, 1.078, 0.0], [2.982, 4.062, 0.0], [5.709, 7.839, 0.0], [2.729, 9.947, 0.0], [5.962, 1.955, 0.0], [5.926, 9.839, 0.0], [2.766, 2.062, 0.0], [2.847, 5.996, 0.0], [5.844, 5.906, 0.0], [5.802, 4.873, 1.519], [2.89, 7.029, 1.519], [7.328, 10.013, 1.519], [1.364, 1.888, 1.519], [4.192, 3.996, 1.519], [4.5, 7.906, 1.519], [1.58, 3.888, 1.519], [7.111, 8.013, 1.519], [4.309, 0.045, 1.519], [4.382, 11.857, 1.519], [4.339, 10.824, 3.038], [4.352, 1.078, 3.038], [2.982, 4.062, 3.038], [5.709, 7.839, 3.038], [2.729, 9.947, 3.038], [5.962, 1.955, 3.038], [5.926, 9.839, 3.038], [2.766, 2.062, 3.038], [2.847, 5.996, 3.038], [5.844, 5.906, 3.038], [5.802, 4.873, 4.557], [2.89, 7.029, 4.557], [7.328, 10.013, 4.557], [1.364, 1.888, 4.557], [4.192, 3.996, 4.557], [4.5, 7.906, 4.557], [1.58, 3.888, 4.557], [7.111, 8.013, 4.557], [4.309, 0.045, 4.557], [4.382, 11.857, 4.557], [4.335, 10.832, 6.085], [4.349, 1.075, 6.058], [2.995, 4.085, 6.058], [5.688, 7.837, 6.072], [2.732, 9.928, 6.101], [5.934, 2.003, 6.049], [5.912, 9.816, 6.125], [2.77, 2.081, 6.094], [2.85, 6.006, 6.113], [5.867, 5.921, 6.078], [1.367, 1.903, 7.476], [7.312, 10.016, 7.567], [5.845, 4.897, 7.576], [2.898, 6.983, 7.651], [4.273, 0.053, 7.591], [4.217, 4.041, 7.622], [4.34, 11.87, 7.632], [1.62, 3.915, 7.67], [7.133, 7.994, 7.714], [4.517, 7.848, 7.691], [5.906, 2.009, 8.954], [5.831, 9.908, 9.068], [2.778, 2.076, 9.064], [4.341, 1.075, 9.112], [5.878, 5.872, 9.15], [2.613, 10.015, 9.175], [3.112, 4.022, 9.175], [4.224, 10.842, 9.186], [5.748, 7.849, 9.208], [2.904, 5.976, 9.307], [1.333, 1.778, 10.294], [5.833, 4.666, 10.524], [2.924, 7.354, 10.528], [7.011, 10.19, 10.531], [4.465, 0.164, 10.675], [4.317, 3.67, 10.686], [4.494, 8.244, 10.69], [4.434, 11.923, 10.703], [7.139, 8.193, 10.691], [1.457, 3.532, 10.898], [5.866, 5.962, 11.817], [5.914, 1.631, 12.49], [3.085, 10.376, 12.509], [2.963, 1.509, 12.532], [2.959, 7.255, 12.519], [4.47, 0.03, 12.669], [4.487, 8.871, 12.676], [2.95, 4.534, 12.769], [4.364, 3.012, 12.779], [4.422, 11.899, 12.783], [7.364, 8.948, 12.935], [1.554, 3.041, 12.999], [1.459, 5.937, 13.115], [4.463, 5.897, 13.13], [5.878, 10.443, 14.529], [5.878, 7.465, 14.612], [5.889, 1.489, 14.643], [2.99, 10.428, 14.628], [2.991, 1.51, 14.658], [5.868, 4.42, 14.689], [2.989, 7.454, 14.736], [2.979, 4.446, 14.84], [7.329, 11.897, 16.15], [4.436, 11.902, 16.156], [4.447, 8.956, 16.152], [7.326, 8.954, 16.163], [4.443, 2.96, 16.266], [1.523, 2.961, 16.267], [1.519, 5.959, 16.266], [4.448, 5.96, 16.271], [2.98, 10.429, 17.719], [5.884, 10.433, 17.729], [2.991, 1.488, 17.774], [2.985, 4.455, 17.831], [2.984, 7.451, 17.751], [5.895, 1.482, 17.777], [5.888, 4.454, 17.823], [5.887, 7.451, 17.759], [4.428, 11.917, 19.338], [7.331, 11.917, 19.334], [4.441, 2.972, 19.411], [4.438, 5.948, 19.351], [4.435, 8.943, 19.279], [1.534, 2.972, 19.412], [1.53, 5.948, 19.354], [7.336, 8.944, 19.282], [2.98, 10.432, 20.848], [5.884, 10.435, 20.84], [2.989, 1.498, 20.954], [2.983, 4.456, 20.948], [2.984, 7.449, 20.821], [5.894, 1.498, 20.971], [5.891, 4.452, 20.962], [5.89, 7.446, 20.828]]}, "structure_relaxed_in_r2scan": {"lattice_angstrom": [[5.808, 0.0, 0.0], [2.884, 11.902, 0.0], [1.459, -0.909, 38.127]], "species": ["Ti", "Ti", "Ti", "Ti", "Ti", "Ti", "Ti", "Ti", "Ru", "Ru", "Ru", "Ru", "Ru", "Ru", "Ru", "Ru", "Ti", "Ti", "Ti", "Ti", "Ti", "Ti", "Ti", "O", "O", "O", "O", "Ti", "O", "O", "Ga", "Ga", "Ga", "O", "Ga", "Ga", "O", "O", "O", "O", "Ga", "O", "Ga", "O", "O", "O", "O", "O", "Ga", "O", "Ga", "Ga", "Ga", "Ga", "Ga", "Ga", "Ga", "O", "O", "O", "O", "O", "O", "Ga", "Ga", "Ga", "Ga", "O", "O", "O", "O", "O", "O", "Ga", "Ga", "Ga", "Ga", "O", "O", "O", "O", "O", "O", "Ga", "Ga", "Ga", "Ga", "O", "O", "O", "O", "O", "O", "Ga", "Ga", "Ga", "Ga", "O", "O", "O", "O", "O", "O", "Ga", "Ga", "Ga", "Ga", "O", "O", "O", "O", "O", "O", "Ga", "Ga", "Ga", "Ga", "O", "O", "O", "O", "O", "O", "Ga", "Ga", "Ga", "Ga", "O", "O", "O", "O", "O", "O", "Ga", "Ga", "Ga", "Ga", "O", "O", "O", "O", "O", "O", "Ga", "Ga", "Ga", "Ga", "O", "O", "O", "O", "O", "O", "O", "O", "O", "Ga", "O", "O", "Ga", "Ga", "Ga", "O", "Ga", "Ga", "Ga", "Ga", "O", "O", "O", "O", "O", "O", "O", "O", "O", "O", "O", "Ti", "Ti", "O", "Ti", "Ti", "Ti", "Ti", "Ti", "Ti", "Ru", "Ru", "Ru", "Ru", "Ru", "Ru", "Ru", "Ru", "Ti", "Ti", "Ti", "Ti", "Ti", "Ti", "Ti", "Ti", "Ru", "Ru", "Ru", "Ru", "Ru", "Ru", "Ru", "Ru", "Ti", "Ti", "Ti", "Ti", "Ti", "Ti", "Ti", "Ti", "Ru", "Ru", "Ru", "Ru", "Ru", "Ru", "Ru", "Ru"], "cartesian_positions_angstrom": [[2.972, 9.866, -15.685], [5.896, 9.871, -15.674], [2.961, 6.86, -15.628], [5.888, 6.849, -15.615], [2.996, 0.956, -15.575], [5.864, 0.936, -15.548], [2.971, 3.907, -15.494], [5.876, 3.894, -15.492], [4.418, 8.369, -14.227], [7.325, 8.335, -14.227], [4.436, 11.363, -14.209], [7.347, 11.315, -14.018], [4.42, 5.402, -13.965], [1.521, 5.389, -13.963], [4.444, 2.382, -13.845], [1.551, 2.381, -13.905], [2.924, 7.278, -12.528], [5.872, 7.339, -12.412], [2.987, 0.621, -12.399], [5.856, 0.696, -12.331], [2.981, 3.971, -12.332], [4.287, 9.918, -12.298], [5.829, 3.995, -12.287], [5.939, 9.254, -11.639], [2.882, 8.96, -11.441], [4.403, 11.563, -10.998], [4.344, 0.214, -10.798], [7.353, 10.087, -10.818], [4.24, 4.073, -10.688], [1.652, 4.069, -10.645], [1.032, 2.23, -10.5], [4.499, 6.021, -10.587], [7.208, 6.044, -10.523], [2.687, 2.042, -9.182], [4.343, 10.909, -9.222], [4.296, 1.073, -9.152], [5.952, 9.978, -9.107], [2.68, 10.136, -9.133], [5.844, 2.025, -8.903], [2.916, 5.921, -9.159], [5.674, 7.943, -9.098], [5.864, 5.81, -9.065], [3.063, 3.956, -9.089], [7.121, 8.042, -7.63], [4.365, 11.872, -7.633], [4.258, 0.09, -7.598], [4.476, 7.942, -7.582], [1.62, 3.85, -7.568], [2.884, 7.033, -7.654], [4.196, 3.931, -7.557], [5.819, 4.775, -7.585], [7.318, 10.068, -7.6], [1.351, 1.874, -7.518], [4.341, 10.83, -6.1], [4.345, 1.09, -6.068], [2.973, 4.078, -6.062], [5.709, 7.828, -6.079], [2.718, 9.98, -6.086], [5.946, 1.969, -6.028], [5.923, 9.842, -6.077], [2.753, 2.052, -6.049], [2.847, 6.015, -6.103], [5.84, 5.885, -6.092], [5.802, 4.873, -4.557], [2.89, 7.029, -4.557], [7.328, 10.013, -4.557], [1.364, 1.888, -4.557], [4.192, 3.996, -4.557], [4.5, 7.906, -4.557], [1.58, 3.888, -4.557], [7.111, 8.013, -4.557], [4.309, 0.045, -4.557], [4.382, 11.857, -4.557], [4.339, 10.824, -3.038], [4.352, 1.078, -3.038], [2.982, 4.062, -3.038], [5.709, 7.839, -3.038], [2.729, 9.947, -3.038], [5.962, 1.955, -3.038], [5.926, 9.839, -3.038], [2.766, 2.062, -3.038], [2.847, 5.996, -3.038], [5.844, 5.906, -3.038], [5.802, 4.873, -1.519], [2.89, 7.029, -1.519], [7.328, 10.013, -1.519], [1.364, 1.888, -1.519], [4.192, 3.996, -1.519], [4.5, 7.906, -1.519], [1.58, 3.888, -1.519], [7.111, 8.013, -1.519], [4.309, 0.045, -1.519], [4.382, 11.857, -1.519], [4.339, 10.824, 0.0], [4.352, 1.078, 0.0], [2.982, 4.062, 0.0], [5.709, 7.839, 0.0], [2.729, 9.947, 0.0], [5.962, 1.955, 0.0], [5.926, 9.839, 0.0], [2.766, 2.062, 0.0], [2.847, 5.996, 0.0], [5.844, 5.906, 0.0], [5.802, 4.873, 1.519], [2.89, 7.029, 1.519], [7.328, 10.013, 1.519], [1.364, 1.888, 1.519], [4.192, 3.996, 1.519], [4.5, 7.906, 1.519], [1.58, 3.888, 1.519], [7.111, 8.013, 1.519], [4.309, 0.045, 1.519], [4.382, 11.857, 1.519], [4.339, 10.824, 3.038], [4.352, 1.078, 3.038], [2.982, 4.062, 3.038], [5.709, 7.839, 3.038], [2.729, 9.947, 3.038], [5.962, 1.955, 3.038], [5.926, 9.839, 3.038], [2.766, 2.062, 3.038], [2.847, 5.996, 3.038], [5.844, 5.906, 3.038], [5.802, 4.873, 4.557], [2.89, 7.029, 4.557], [7.328, 10.013, 4.557], [1.364, 1.888, 4.557], [4.192, 3.996, 4.557], [4.5, 7.906, 4.557], [1.58, 3.888, 4.557], [7.111, 8.013, 4.557], [4.309, 0.045, 4.557], [4.382, 11.857, 4.557], [4.335, 10.834, 6.104], [4.351, 1.076, 6.071], [2.987, 4.08, 6.087], [5.692, 7.842, 6.11], [2.724, 9.949, 6.08], [5.942, 1.985, 6.028], [5.915, 9.826, 6.086], [2.766, 2.07, 6.057], [2.855, 6.004, 6.096], [5.849, 5.921, 6.059], [1.371, 1.901, 7.486], [7.311, 10.024, 7.582], [5.831, 4.887, 7.563], [2.896, 6.975, 7.656], [4.269, 0.063, 7.586], [4.205, 4.028, 7.614], [4.339, 11.868, 7.628], [1.609, 3.91, 7.604], [7.127, 7.994, 7.653], [4.518, 7.841, 7.681], [5.913, 2.005, 8.938], [5.847, 9.916, 9.029], [2.757, 2.076, 9.027], [4.335, 1.09, 9.12], [5.88, 5.871, 9.109], [2.622, 10.031, 9.147], [3.117, 4.011, 9.211], [4.237, 10.842, 9.207], [5.754, 7.852, 9.24], [2.919, 5.956, 9.276], [1.316, 1.771, 10.311], [5.844, 4.672, 10.498], [2.957, 7.337, 10.53], [7.002, 10.219, 10.548], [4.444, 0.201, 10.672], [4.336, 3.663, 10.662], [4.498, 8.267, 10.658], [4.453, 11.924, 10.709], [7.148, 8.127, 10.622], [1.488, 3.546, 10.837], [5.872, 5.962, 11.776], [5.911, 1.681, 12.472], [3.066, 10.434, 12.541], [2.955, 1.532, 12.549], [2.965, 7.322, 12.524], [4.475, 0.064, 12.698], [4.504, 8.914, 12.738], [2.956, 4.576, 12.741], [4.35, 3.034, 12.801], [4.422, 11.924, 12.846], [7.331, 8.981, 12.824], [1.568, 3.08, 12.983], [1.452, 5.976, 13.123], [4.471, 5.942, 13.111], [5.882, 10.467, 14.491], [5.882, 7.49, 14.612], [5.887, 1.544, 14.637], [2.989, 10.469, 14.656], [2.992, 1.525, 14.672], [5.874, 4.471, 14.666], [2.981, 7.481, 14.745], [2.982, 4.487, 14.816], [7.334, 11.926, 16.144], [4.434, 11.93, 16.154], [4.438, 8.993, 16.154], [7.331, 8.983, 16.157], [4.435, 2.989, 16.24], [1.525, 2.99, 16.242], [1.518, 5.993, 16.257], [4.44, 5.999, 16.253], [2.976, 10.46, 17.747], [5.883, 10.463, 17.751], [2.989, 1.517, 17.786], [2.983, 4.486, 17.82], [2.981, 7.482, 17.766], [5.892, 1.509, 17.785], [5.885, 4.483, 17.821], [5.883, 7.485, 17.781], [4.425, 11.94, 19.363], [7.326, 11.938, 19.357], [4.434, 2.996, 19.407], [4.432, 5.978, 19.369], [4.433, 8.972, 19.32], [1.53, 2.996, 19.406], [1.526, 5.976, 19.369], [7.333, 8.969, 19.321], [2.977, 10.458, 20.89], [5.883, 10.461, 20.879], [2.984, 1.519, 20.976], [2.978, 4.475, 20.953], [2.979, 7.473, 20.851], [5.889, 1.522, 20.968], [5.883, 4.475, 20.953], [5.884, 7.47, 20.867]]}}], "notes_on_the_results": {"notes": ["in cell 1 one or more of the contact's atoms have at least four O neighbours, as in their oxide, which the mixed layer's thickness can miss; the barrier is that of this reacted interface", "in cell 1 the two interfaces together hold much more O than the semiconductor's formula gives, as the search could add and remove atoms; a real contact with less O to draw on could have another barrier", "at electron barriers under 0.31 eV the Fermi level is inside r²SCAN's own conduction band, whose electrons may hold the barrier up", "a negative interface energy may mean that the two crystals gain by reacting, or may come from where a free chemical potential was put in its range. The barrier is that of the arrangements found, and another search could give a different one", "the search could add or remove atoms at the chemical potentials given, as if from a reservoir, and the interface energy includes what that gained; had the two crystals been their only source, with pure elements left over, the same cells would give 1.37 J/m², or less if those elements reacted in turn", "the valence edge is the highest level on the k-mesh, without spin–orbit coupling, so the gap and the hole barrier may be a little over this method's converged values"]}, "run_times": ["structure search with the learned potential PET-MAD (227 atoms): 812 s on 16 vCPUs (Intel Xeon).", "r²SCAN relaxation (227 atoms): 678 s on 16 vCPUs (AMD EPYC).", "r²SCAN single point (227 atoms): 1,852 s on 16 vCPUs (AMD EPYC)."]}